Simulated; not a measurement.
{"formula": "Ag2MgSnS4", "space_group": "I-4", "property": "surface energy and band edges", "of": {"face": "(1 1 0)", "termination": "half a plane of AgMg, with S at 0.10 Å beneath it as cut"}, "method": {"name": "r²SCAN on a slab, with HSE06 for the band edges that are marked so", "program": "dft", "known_error": "In our tests on ten faces, ionisation energies were on average 0.4 eV off in HSE06 and 0.8 in r²SCAN, and up to 1.1 and 1.7 too low (MgO), and seven faces' affinities 0.3 and 0.4 eV off on average, and up to 0.9 and 1.2; the surface energy is untested."}, "notes": ["The cut leaves half of one plane on each side, and a face that ends in a whole plane can have very different values.", "The cut breaks 8.6 Ag–S (2.55 to 2.57 Å) and 4.3 Mg–S (2.45 Å) bonds per nm², for the two new faces together.", "The slab is bare and stoichiometric. A learned potential (PET-OMat) chose its cut and starting positions, from which r²SCAN relaxed it, with its middle held. A reconstruction may have been missed.", "The values leave out spin–orbit coupling.", "The remaining notes are on the crystal's structure and ground state.", "r²SCAN puts Cu's and Ag's filled d levels too high, so such a compound's gap is typically 0.6 to 1.1 eV too narrow, and can close."], "caution": "Some of these results are doubtful; see the notes after them.", "values": {"surface_energy_J_per_m2": 0.55, "ionisation_energy_eV": 6.5, "electron_affinity_eV": 5.24, "ionisation_energy_hse06_eV": 6.98, "electron_affinity_hse06_eV": 5.06, "gap_at_face_eV": 1.26, "tensile_surface_stress_averaged_over_directions_N_per_m": 0.4, "outer_atoms_move_out_from_slab_middle_A": {"Ag": -0.74, "Mg": -1.45}}, "structure": {"cell": {"a": 5.84, "c": 11.214}, "sites": [["Ag", "2a", 0, 0, 0], ["Ag", "2c", 0, 0.5, 0.25], ["Mg", "2b", 0, 0, 0.5], ["Sn", "2d", 0, 0.5, 0.75], ["S", "8g", 0.2306, 0.254, 0.6254]], "relaxed_in": "r²SCAN", "starting_structure": "a calculated one from the Alexandria database", "slab": {"atoms": 80, "thickness_A": 20.6, "surface_cell": {"a": 8.26, "b": 11.21, "gamma": 90.0}}}, "ground_state": {"method": "r²SCAN", "program": "dft", "energy_above_hull_meV_per_atom": 5, "magnetic_order": "none"}, "notes_on_the_results": {"notes": ["Relaxing forms new Mg–S bonds of 2.48 Å in place of severed ones.", "It moves Mg atoms by up to 2.5 Å, so the values are of a face that has rearranged, and may no longer end as it was cut.", "The surface stress isn't converged with thickness: a thinner slab gives 0.0 N/m.", "Another cut of this face, which the learned potential puts about as low or lower, wasn't calculated to the end or failed a check."]}, "run_times": {"this_property": ["The learned potential PET-OMat, first guess at the structure, which DFT may not use (8 atoms): 7 s on 4 vCPUs (AMD EPYC).", "The learned potential PET-OMat, screening and relaxations of candidate slabs, 4 runs (at most 128 atoms): from 73 s (1 face) to 4.6 min (14 faces) on 16 vCPUs (AMD EPYC), summing to 8.8 min.", "r²SCAN single point, 23 runs: from 14 s (32 atoms, 6 k-points, cell with vacuum) to 2.8 min (64 atoms, 40 k-points, cell with vacuum) on 16 vCPUs (AMD EPYC), summing to 22 min.", "r²SCAN single point, 7 runs: from 7 s (8 atoms, 54 k-points) to 26 s (8 atoms, 220 k-points) on 4 vCPUs (AMD EPYC), summing to 88 s.", "r²SCAN relaxation in a fixed cell, 5 runs (cell with vacuum): from 35 s (48 atoms, 4 k-points, 6 steps) to 93 s (80 atoms, 4 k-points, 9 steps) on 16 vCPUs (AMD EPYC), summing to 4.3 min.", "r²SCAN single point with band energies, 2 runs (cell with vacuum): 94 s (48 atoms, 20 k-points, bands at 20 k-points) and 2.4 min (80 atoms, 6 k-points, bands at 14 k-points) on 16 vCPUs (AMD EPYC).", "r²SCAN single point with band energies, 2 runs (8 atoms, bands at 1 k-point): 6 s (75 k-points) and 6 s (4×4×4 k-mesh) on 4 vCPUs (AMD EPYC).", "HSE06 single point (8 atoms, 75 k-points): 13 s on 16 vCPUs (AMD EPYC).", "HSE06 single point, 2 runs (cell with vacuum): 9.3 min (32 atoms, 6 k-points) and 45 min (48 atoms, 4 k-points) on 16 vCPUs.", "Together these used 25 vCPU-hours.", "These runs were for 7 cuts of its faces together."]}}